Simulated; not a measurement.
{"formula": "K3AlSe3", "space_group": "P2_1/c", "property": "electric field gradients and quadrupole couplings", "method": {"name": "r²SCAN+rVV10", "program": "dft", "known_error": "In our tests on 74 crystals, 83 quadrupole couplings of various elements lay typically 10% from the measured ones, and within 25% four times in five, though small ones can be far off."}, "notes": ["The gradients are for atoms at rest. Vzz is the tensor's principal value of largest size. A coupling is the size of eQVzz/h, for the isotope's tabulated quadrupole moment Q (Stone, IAEA, INDC(NDS)-0833, 2021). A site's number counts its element's sites in the structure's order.", "The remaining notes are on the crystal's structure and ground state.", "The gap in r²SCAN+rVV10 is typically 20 to 30% too narrow, by our tests."], "caution": "Some of these results are doubtful; see the notes after them.", "structure": {"cell": {"a": 7.998, "b": 12.788, "c": 10.427, "beta": 127.48}, "sites": [["K", "4e", 0.1192, 0.1265, 0.4771], ["K", "4e", 0.1528, 0.0868, 0.8909], ["K", "4e", 0.372, 0.6855, 0.5794], ["Al", "4e", 0.4351, 0.06, 0.3385], ["Se", "4e", 0.1432, 0.1749, 0.1862], ["Se", "4e", 0.3478, 0.6128, 0.8767], ["Se", "4e", 0.3727, 0.5515, 0.2646]], "relaxed_in": "r²SCAN+rVV10", "starting_structure": "a calculated one from the Materials Project"}, "values": {"sites": {"K1": {"Vzz_1e21_V_per_m2": -1.15, "asymmetry": 0.86, "isotope": "39K", "quadrupole_coupling_size_MHz": 1.68, "highest_NQR_line_MHz": 0.938}, "K2": {"Vzz_1e21_V_per_m2": 2.58, "asymmetry": 0.43, "isotope": "39K", "quadrupole_coupling_size_MHz": 3.76, "highest_NQR_line_MHz": 1.93}, "K3": {"Vzz_1e21_V_per_m2": -0.89, "asymmetry": 0.87, "isotope": "39K", "quadrupole_coupling_size_MHz": 1.3, "highest_NQR_line_MHz": 0.73}, "Al": {"Vzz_1e21_V_per_m2": 1.5, "asymmetry": 0.69, "Vzz_axis": "at 87° to its shortest bond (to Se)", "isotope": "27Al", "quadrupole_coupling_size_MHz": 5.32, "highest_NQR_line_MHz": 1.48}, "Se1": {"Vzz_1e21_V_per_m2": 13.7, "asymmetry": 0.54}, "Se2": {"Vzz_1e21_V_per_m2": -13.2, "asymmetry": 0.43}, "Se3": {"Vzz_1e21_V_per_m2": 14.3, "asymmetry": 0.2}}}, "ground_state": {"method": "r²SCAN+rVV10", "program": "dft", "energy_above_hull_meV_per_atom": 0, "magnetic_order": "none"}, "notes_on_the_results": {"notes": ["By Löwdin's projections, Al's p orbital along the axis of Vzz holds 0.59 electrons, and the two across it 0.60 each on average. These counts move charge from anions to cations, so they compare only between sites with like neighbours, and to about 0.03 electron. In our tests an imbalance of under 0.2 electron followed the gradient poorly.", "Where the asymmetry is near 1, Vzz's sign and axis say little."]}, "run_times": {"this_property": ["r²SCAN+rVV10 single point with electric field gradients (28 atoms, 48 k-points): 23 s on 16 vCPUs (AMD EPYC).", "r²SCAN+rVV10 single point (28 atoms, 48 k-points): 40 s on 16 vCPUs (AMD EPYC).", "Together these used 17 vCPU-minutes."]}}